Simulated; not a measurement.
{"formula": "Ti5VRh6", "space_group": "Immm", "property": "Bader charges", "method": {"name": "r²SCAN, with Bader's analysis of the density", "program": "our DFT code", "known_error": "In our tests on over 100 crystals, our DFT code's and VASP's mean charges of an element differed by 0.01 e in the median, and by about 0.3 e at most, in perchlorates, where our DFT code's match a calculation with all the electrons."}, "notes": ["Sites are numbered by element in the order of the structure's list, and are given only where an element's atoms differ by 0.05 e or more.", "A Bader charge is not an oxidation state: in a salt it's usually smaller, and in an alloy it also counts how the atoms share the space.", "Our own script averages the atoms' charges, and gives any maximum of the density on a bond between two like atoms of a non-metal or metalloid to those atoms.", "Electrons between the atoms, as in an electride, count as an atom's unless the density has a maximum there.", "The remaining notes are on the crystal's structure and ground state.", "r²SCAN can give a metal moments that are too large, or that the real one lacks, and can choose the wrong order."], "values": {"mean_charges_e": {"Ti": 1.46, "V": 0.87, "Rh": -1.36}, "charges_of_unlike_sites_e": {"Ti1": 1.49, "Ti2": 1.41, "Ti3": 1.49}, "mean_basin_volumes_Å3": {"Ti": 9.4, "V": 11.3, "Rh": 19.5}}, "structure": {"cell": {"a": 4.184, "b": 6.865, "c": 12.188}, "sites": [["Ti", "2a", 0, 0, 0], ["Ti", "4i", 0, 0, 0.3581], ["Ti", "4j", 0.5, 0, 0.1839], ["V", "2d", 0.5, 0, 0.5], ["Rh", "4h", 0, 0.2834, 0.5], ["Rh", "8l", 0, 0.2299, 0.1671]], "relaxed_in": "r²SCAN", "starting_structure": "a calculated one from the Alexandria database"}, "ground_state": {"method": "r²SCAN", "program": "our DFT code", "energy_above_hull_meV_per_atom": 0, "magnetic_order": "antiferromagnetic"}, "run_times": {"this_property": ["Our DFT code, r²SCAN single point with Bader charges (24 atoms, 240 k-points, spin-polarised): 2.0 min on 16 vCPUs (AMD EPYC)."]}}